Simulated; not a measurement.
{"material": "amorphous Sr₀.₆Si₀.₄O₁.₀₂N₀.₂₅ on GaN", "family": "amorphous insulators on GaN and silicon carbide", "design": {"channel": "GaN", "host": "Sr", "guest": "Si", "share": 0.4, "nitrogen": 0.2}, "what": "one periodic stack of amorphous Sr₀.₆Si₀.₄O₁.₀₂N₀.₂₅ and GaN(0001), with two interfaces", "formula": "Ga120Sr30H18N134O58Si20", "method": "Quenched from the melt with the learned potential PET-MAD, and partly relaxed in r²SCAN with the channel's inner planes held. The barriers use this stack's line-up, HSE06 edges for the channel, and dielectric-dependent PBE0 edges for the vibrating glass. The channel is two mirrored halves, whose backs are capped with hydrogen and face each other across a gap.", "check_against_measurements": {"summary": "Barriers for holes were compared with 18 photoemission values from three groups, mostly of simple oxides on GaN. A change of insulator within one group's values was 0.63 eV off, against 1.03 eV for predicting no change, but among the metal oxides alone it was hardly better than predicting no change. Barriers for electrons failed the same check (1.6 eV off, no better than no change), and oxynitrides, the interface's own dipole and the other properties are unchecked.", "properties": {"barrier for holes": {"bar": "missed, with an error in a change of 0.63 eV, where 0.5 was allowed and predicting no change gives 1.03", "least_change_taken_as_resolved": "0.65 eV"}}, "failed": {"barrier for electrons": "an error in a change of 1.63 eV, against a bar of 0.50 and 1.60 for predicting no change"}}, "known_limit": "Against 12 measured cases on GaN and SiC, ten of this method's conduction edges were within about 0.8 eV, as often high as low. MgO's was about 3 eV too low, and that of an oxide of Al and Ti 1.5 eV too high. So a change in the barrier for electrons between insulators was no better than predicting none.", "caveats": ["By our own rule, a cell is partly crystallised if its cations' strongest Bragg peak is over half a perfect crystal's. Glassy ones have 0.15 to 0.4 of it, and some lie between.", "The hybrid's gaps of these glasses can miss those of real films by about 2 eV either way. Silica's is 9.9 eV against a measured 8.9 (Afanas'ev and Stesmans, 2000), and MgO's barriers on GaN are 2.3 eV for holes and 0.1 for electrons, against a measured 1.2 and 2.8 (Supardan and colleagues, 2019)."], "quench_ps": 13.8, "partly_crystallised": false, "strongest_bragg_peak_of_the_cations": 0.197, "barriers_ev": {"electrons": 2.861, "holes": -1.195}, "r2scan_gap_at_one_k_point_ev": 0.094, "largest_force_left_ev_angstrom": 0.067, "structure_from_learned_potential": {"lattice_angstrom": [[9.567, 5.524, 0.0], [-9.567, 5.524, 0.0], [0.0, 0.0, 49.071]], "sites_fractional": [["Ga", 0.0006, 0.5008, 0.57], ["Ga", 0.1677, 0.8338, 0.5731], ["Ga", 0.0129, 0.0069, 0.5752], ["Ga", 0.1628, 0.3337, 0.5692], ["Ga", 0.3349, 0.6684, 0.5703], ["Ga", 0.3363, 0.1786, 0.5732], ["Ga", 0.5024, 0.4985, 0.5637], ["Ga", 0.6647, 0.8349, 0.5745], ["Ga", 0.4954, 0.9958, 0.5707], ["Ga", 0.6672, 0.3315, 0.5716], ["Ga", 0.8321, 0.6671, 0.5735], ["Ga", 0.8341, 0.1635, 0.5709], ["N", 0.1673, 0.6677, 0.5582], ["N", 0.3316, 0.0069, 0.56], ["N", 0.17, 0.1721, 0.5581], ["N", 0.3331, 0.4993, 0.559], ["N", 0.501, 0.8328, 0.5576], ["N", 0.5042, 0.3333, 0.557], ["N", 0.6668, 0.6693, 0.5586], ["N", 0.8383, 0.9977, 0.5604], ["N", 0.6658, 0.1633, 0.5593], ["N", 0.8322, 0.4998, 0.5591], ["N", 0.0016, 0.8345, 0.5604], ["N", 0.9984, 0.3326, 0.5573], ["Ga", 0.1665, 0.6675, 0.5186], ["Ga", 0.3325, 0.0007, 0.5195], ["Ga", 0.1665, 0.1659, 0.5187], ["Ga", 0.3318, 0.5002, 0.5176], ["Ga", 0.5013, 0.8337, 0.5185], ["Ga", 0.5002, 0.3308, 0.5174], ["Ga", 0.6695, 0.67, 0.5184], ["Ga", 0.8346, 0.9991, 0.52], ["Ga", 0.6667, 0.1659, 0.5189], ["Ga", 0.8328, 0.5004, 0.5191], ["Ga", 0.0007, 0.8342, 0.52], ["Ga", 0.9991, 0.3329, 0.5179], ["N", 0.0, 0.5, 0.5058], ["N", 0.1667, 0.8333, 0.5058], ["N", 0.0, 0.0, 0.5058], ["N", 0.1667, 0.3333, 0.5058], ["N", 0.3333, 0.6667, 0.5058], ["N", 0.3333, 0.1667, 0.5058], ["N", 0.5, 0.5, 0.5058], ["N", 0.6667, 0.8333, 0.5058], ["N", 0.5, 0.0, 0.5058], ["N", 0.6667, 0.3333, 0.5058], ["N", 0.8333, 0.6667, 0.5058], ["N", 0.8333, 0.1667, 0.5058], ["Ga", 0.0, 0.5, 0.4659], ["Ga", 0.1667, 0.8333, 0.4659], ["Ga", 0.0, 0.0, 0.4659], ["Ga", 0.1667, 0.3333, 0.4659], ["Ga", 0.3333, 0.6667, 0.4659], ["Ga", 0.3333, 0.1667, 0.4659], ["Ga", 0.5, 0.5, 0.4659], ["Ga", 0.6667, 0.8333, 0.4659], ["Ga", 0.5, 0.0, 0.4659], ["Ga", 0.6667, 0.3333, 0.4659], ["Ga", 0.8333, 0.6667, 0.4659], ["Ga", 0.8333, 0.1667, 0.4659], ["N", 0.1667, 0.6667, 0.4529], ["N", 0.3333, 1.0, 0.4529], ["N", 0.1667, 0.1667, 0.4529], ["N", 0.3333, 0.5, 0.4529], ["N", 0.5, 0.8333, 0.4529], ["N", 0.5, 0.3333, 0.4529], ["N", 0.6667, 0.6667, 0.4529], ["N", 0.8333, 1.0, 0.4529], ["N", 0.6667, 0.1667, 0.4529], ["N", 0.8333, 0.5, 0.4529], ["N", 0.0, 0.8333, 0.4529], ["N", 1.0, 0.3333, 0.4529], ["Ga", 0.1667, 0.6667, 0.413], ["Ga", 0.3333, 1.0, 0.413], ["Ga", 0.1667, 0.1667, 0.413], ["Ga", 0.3333, 0.5, 0.413], ["Ga", 0.5, 0.8333, 0.413], ["Ga", 0.5, 0.3333, 0.413], ["Ga", 0.6667, 0.6667, 0.413], ["Ga", 0.8333, 1.0, 0.413], ["Ga", 0.6667, 0.1667, 0.413], ["Ga", 0.8333, 0.5, 0.413], ["Ga", 0.0, 0.8333, 0.413], ["Ga", 1.0, 0.3333, 0.413], ["N", 0.0, 0.5, 0.4], ["N", 0.1667, 0.8333, 0.4], ["N", 0.0, 0.0, 0.4], ["N", 0.1667, 0.3333, 0.4], ["N", 0.3333, 0.6667, 0.4], ["N", 0.3333, 0.1667, 0.4], ["N", 0.5, 0.5, 0.4], ["N", 0.6667, 0.8333, 0.4], ["N", 0.5, 0.0, 0.4], ["N", 0.6667, 0.3333, 0.4], ["N", 0.8333, 0.6667, 0.4], ["N", 0.8333, 0.1667, 0.4], ["Ga", 0.0, 0.5, 0.3601], ["Ga", 0.1667, 0.8333, 0.3601], ["Ga", 0.0, 0.0, 0.3601], ["Ga", 0.1667, 0.3333, 0.3601], ["Ga", 0.3333, 0.6667, 0.3601], ["Ga", 0.3333, 0.1667, 0.3601], ["Ga", 0.5, 0.5, 0.3601], ["Ga", 0.6667, 0.8333, 0.3601], ["Ga", 0.5, 0.0, 0.3601], ["Ga", 0.6667, 0.3333, 0.3601], ["Ga", 0.8333, 0.6667, 0.3601], ["Ga", 0.8333, 0.1667, 0.3601], ["N", 0.1667, 0.6667, 0.347], ["N", 0.3333, 1.0, 0.347], ["N", 0.1667, 0.1667, 0.347], ["N", 0.3333, 0.5, 0.347], ["N", 0.5, 0.8333, 0.347], ["N", 0.5, 0.3333, 0.347], ["N", 0.6667, 0.6667, 0.347], ["N", 0.8333, 1.0, 0.347], ["N", 0.6667, 0.1667, 0.347], ["N", 0.8333, 0.5, 0.347], ["N", 0.0, 0.8333, 0.347], ["N", 1.0, 0.3333, 0.347], ["H", 0.3333, 1.0, 0.3262], ["H", 0.1667, 0.1667, 0.3262], ["H", 0.3333, 0.5, 0.3262], ["H", 0.5, 0.8333, 0.3262], ["H", 0.6667, 0.6667, 0.3262], ["H", 0.6667, 0.1667, 0.3262], ["H", 0.8333, 0.5, 0.3262], ["H", 0.0, 0.8333, 0.3262], ["H", 1.0, 0.3333, 0.3262], ["Ga", 0.9975, 0.4983, 0.0094], ["Ga", 0.1641, 0.8351, 0.998], ["Ga", 0.9983, 0.9979, 0.9993], ["Ga", 0.1691, 0.3442, 0.9974], ["Ga", 0.34, 0.6718, 0.0013], ["Ga", 0.3322, 0.1697, 0.0087], ["Ga", 0.4989, 0.5016, 0.998], ["Ga", 0.6639, 0.8345, 0.9981], ["Ga", 0.5034, 0.0019, 0.0001], ["Ga", 0.6615, 0.328, 0.0021], ["Ga", 0.8345, 0.672, 0.0008], ["Ga", 0.8307, 0.1679, 0.0], ["N", 0.1669, 0.6681, 0.0127], ["N", 0.3334, 0.0006, 0.0128], ["N", 0.1637, 0.171, 0.0117], ["N", 0.3351, 0.503, 0.0131], ["N", 0.5021, 0.8375, 0.0144], ["N", 0.5002, 0.3363, 0.0144], ["N", 0.6658, 0.6685, 0.0122], ["N", 0.8331, 0.0014, 0.0116], ["N", 0.6666, 0.1664, 0.0148], ["N", 0.8291, 0.4999, 0.013], ["N", 0.0009, 0.8354, 0.0142], ["N", 0.998, 0.3309, 0.014], ["Ga", 0.1697, 0.6696, 0.0537], ["Ga", 0.3338, 0.9978, 0.0535], ["Ga", 0.1634, 0.167, 0.0533], ["Ga", 0.3339, 0.5002, 0.0526], ["Ga", 0.5014, 0.8341, 0.0533], ["Ga", 0.5018, 0.3362, 0.0543], ["Ga", 0.6659, 0.6675, 0.0522], ["Ga", 0.8324, 0.9991, 0.0522], ["Ga", 0.6667, 0.1658, 0.0537], ["Ga", 0.8307, 0.5005, 0.0541], ["Ga", 0.0004, 0.8339, 0.0532], ["Ga", 0.9998, 0.3302, 0.054], ["N", 0.0, 0.5, 0.066], ["N", 0.1667, 0.8333, 0.066], ["N", 0.0, 0.0, 0.066], ["N", 0.1667, 0.3333, 0.066], ["N", 0.3333, 0.6667, 0.066], ["N", 0.3333, 0.1667, 0.066], ["N", 0.5, 0.5, 0.066], ["N", 0.6667, 0.8333, 0.066], ["N", 0.5, 0.0, 0.066], ["N", 0.6667, 0.3333, 0.066], ["N", 0.8333, 0.6667, 0.066], ["N", 0.8333, 0.1667, 0.066], ["Ga", 0.0, 0.5, 0.1059], ["Ga", 0.1667, 0.8333, 0.1059], ["Ga", 0.0, 0.0, 0.1059], ["Ga", 0.1667, 0.3333, 0.1059], ["Ga", 0.3333, 0.6667, 0.1059], ["Ga", 0.3333, 0.1667, 0.1059], ["Ga", 0.5, 0.5, 0.1059], ["Ga", 0.6667, 0.8333, 0.1059], ["Ga", 0.5, 0.0, 0.1059], ["Ga", 0.6667, 0.3333, 0.1059], ["Ga", 0.8333, 0.6667, 0.1059], ["Ga", 0.8333, 0.1667, 0.1059], ["N", 0.1667, 0.6667, 0.1189], ["N", 0.3333, 1.0, 0.1189], ["N", 0.1667, 0.1667, 0.1189], ["N", 0.3333, 0.5, 0.1189], ["N", 0.5, 0.8333, 0.1189], ["N", 0.5, 0.3333, 0.1189], ["N", 0.6667, 0.6667, 0.1189], ["N", 0.8333, 1.0, 0.1189], ["N", 0.6667, 0.1667, 0.1189], ["N", 0.8333, 0.5, 0.1189], ["N", 0.0, 0.8333, 0.1189], ["N", 1.0, 0.3333, 0.1189], ["Ga", 0.1667, 0.6667, 0.1588], ["Ga", 0.3333, 1.0, 0.1588], ["Ga", 0.1667, 0.1667, 0.1588], ["Ga", 0.3333, 0.5, 0.1588], ["Ga", 0.5, 0.8333, 0.1588], ["Ga", 0.5, 0.3333, 0.1588], ["Ga", 0.6667, 0.6667, 0.1588], ["Ga", 0.8333, 1.0, 0.1588], ["Ga", 0.6667, 0.1667, 0.1588], ["Ga", 0.8333, 0.5, 0.1588], ["Ga", 0.0, 0.8333, 0.1588], ["Ga", 1.0, 0.3333, 0.1588], ["N", 0.0, 0.5, 0.1718], ["N", 0.1667, 0.8333, 0.1718], ["N", 0.0, 0.0, 0.1718], ["N", 0.1667, 0.3333, 0.1718], ["N", 0.3333, 0.6667, 0.1718], ["N", 0.3333, 0.1667, 0.1718], ["N", 0.5, 0.5, 0.1718], ["N", 0.6667, 0.8333, 0.1718], ["N", 0.5, 0.0, 0.1718], ["N", 0.6667, 0.3333, 0.1718], ["N", 0.8333, 0.6667, 0.1718], ["N", 0.8333, 0.1667, 0.1718], ["Ga", 0.0, 0.5, 0.2117], ["Ga", 0.1667, 0.8333, 0.2117], ["Ga", 0.0, 0.0, 0.2117], ["Ga", 0.1667, 0.3333, 0.2117], ["Ga", 0.3333, 0.6667, 0.2117], ["Ga", 0.3333, 0.1667, 0.2117], ["Ga", 0.5, 0.5, 0.2117], ["Ga", 0.6667, 0.8333, 0.2117], ["Ga", 0.5, 0.0, 0.2117], ["Ga", 0.6667, 0.3333, 0.2117], ["Ga", 0.8333, 0.6667, 0.2117], ["Ga", 0.8333, 0.1667, 0.2117], ["N", 0.1667, 0.6667, 0.2248], ["N", 0.3333, 1.0, 0.2248], ["N", 0.1667, 0.1667, 0.2248], ["N", 0.3333, 0.5, 0.2248], ["N", 0.5, 0.8333, 0.2248], ["N", 0.5, 0.3333, 0.2248], ["N", 0.6667, 0.6667, 0.2248], ["N", 0.8333, 1.0, 0.2248], ["N", 0.6667, 0.1667, 0.2248], ["N", 0.8333, 0.5, 0.2248], ["N", 0.0, 0.8333, 0.2248], ["N", 1.0, 0.3333, 0.2248], ["H", 0.3333, 1.0, 0.2455], ["H", 0.1667, 0.1667, 0.2455], ["H", 0.3333, 0.5, 0.2455], ["H", 0.5, 0.8333, 0.2455], ["H", 0.6667, 0.6667, 0.2455], ["H", 0.6667, 0.1667, 0.2455], ["H", 0.8333, 0.5, 0.2455], ["H", 0.0, 0.8333, 0.2455], ["H", 1.0, 0.3333, 0.2455], ["Sr", 0.1206, 0.5842, 0.9456], ["N", 0.7126, 0.0255, 0.6887], ["N", 0.5716, 0.4194, 0.6538], ["Sr", 0.6014, 0.5451, 0.7035], ["Sr", 0.3697, 0.7187, 0.8217], ["Si", 0.9665, 0.7086, 0.8939], ["Sr", 0.9402, 0.4602, 0.8131], ["O", 0.1051, 0.9028, 0.7112], ["O", 0.5055, 0.2696, 0.7651], ["N", 0.6359, 0.8196, 0.7213], ["Sr", 0.5726, 0.6943, 0.7646], ["N", 0.9418, 0.3932, 0.8656], ["O", 0.3777, 0.0943, 0.8937], ["O", 0.5292, 0.9968, 0.7354], ["Sr", 0.8539, 0.8605, 0.6344], ["O", 0.0272, 0.8089, 0.8671], ["O", 0.7633, 0.2547, 0.7916], ["Sr", 0.6888, 0.353, 0.8749], ["O", 0.8536, 0.1849, 0.6088], ["N", 0.5237, 0.0093, 0.9612], ["Si", 0.5565, 0.5073, 0.8171], ["Sr", 0.0644, 0.6877, 0.744], ["O", 0.5259, 0.8774, 0.7832], ["Si", 0.4146, 0.8666, 0.7592], ["O", 0.6701, 0.2017, 0.9188], ["O", 0.8054, 0.1039, 0.7412], ["Si", 0.6667, 0.1705, 0.9506], ["Si", 0.9983, 0.8307, 0.9512], ["O", 0.4655, 0.8265, 0.9177], ["N", 0.1489, 0.8371, 0.9605], ["Si", 0.3445, 0.2242, 0.8904], ["O", 0.8567, 0.6638, 0.7125], ["Sr", 0.7345, 0.3059, 0.7474], ["Si", 0.88, 0.2186, 0.8585], ["O", 0.3335, 0.6677, 0.6083], ["Si", 0.334, 0.8062, 0.6202], ["O", 0.9821, 0.8245, 0.9182], ["O", 0.2319, 0.201, 0.9154], ["Sr", 0.639, 0.0656, 0.6414], ["O", 0.4636, 0.951, 0.6073], ["O", 0.243, 0.2112, 0.7599], ["Sr", 0.1942, 0.4567, 0.7557], ["Sr", 0.1669, 0.9026, 0.8116], ["O", 0.3476, 0.8171, 0.6528], ["O", 0.3175, 0.9321, 0.7701], ["O", 0.9549, 0.3417, 0.6522], ["Sr", 0.7581, 0.7151, 0.8533], ["Si", 0.1877, 0.2072, 0.622], ["O", 0.8148, 0.1885, 0.9627], ["N", 0.3229, 0.7134, 0.7433], ["O", 0.3471, 0.4849, 0.6791], ["N", 0.0742, 0.043, 0.6125], ["O", 0.4945, 0.4745, 0.9622], ["Si", 0.4973, 0.8451, 0.9497], ["Si", 0.2604, 0.3174, 0.6841], ["O", 0.3715, 0.2631, 0.6936], ["Si", 0.5138, 0.2784, 0.6764], ["O", 0.3569, 0.7116, 0.9643], ["O", 0.3626, 0.922, 0.8363], ["O", 0.6423, 0.7491, 0.6687], ["Si", 0.6691, 0.9912, 0.7236], ["Sr", 0.4919, 0.5944, 0.6337], ["Sr", 0.0013, 0.1873, 0.9281], ["O", 0.7004, 0.642, 0.8012], ["Sr", 0.0111, 0.0466, 0.7372], ["Si", 0.7204, 0.8729, 0.6909], ["O", 0.6307, 0.833, 0.9613], ["Sr", 0.6226, 0.0123, 0.8873], ["N", 0.3583, 0.265, 0.6097], ["Si", 0.4046, 0.3399, 0.7666], ["Si", 0.0851, 0.5099, 0.8836], ["O", 0.9636, 0.7089, 0.788], ["Si", 0.9843, 0.3297, 0.6209], ["Sr", 0.3573, 0.0949, 0.7316], ["O", 0.9839, 0.4461, 0.7357], ["O", 0.1343, 0.3235, 0.6108], ["Sr", 0.542, 0.1656, 0.8114], ["O", 0.8392, 0.8544, 0.7673], ["O", 0.9946, 0.9726, 0.9618], ["O", 0.1543, 0.3762, 0.9623], ["O", 0.6404, 0.2923, 0.9652], ["N", 0.8721, 0.1061, 0.8837], ["O", 0.6515, 0.8262, 0.6111], ["O", 0.7133, 0.1657, 0.8487], ["Sr", 0.9314, 0.2824, 0.6987], ["O", 0.1953, 0.2262, 0.6552], ["O", 0.1266, 0.4359, 0.9086], ["Sr", 0.3323, 0.0732, 0.9413], ["O", 0.1359, 0.2645, 0.706], ["O", 0.9794, 0.7659, 0.6642], ["O", 0.2251, 0.5993, 0.8641], ["O", 0.8591, 0.6861, 0.9633], ["N", 0.4645, 0.1519, 0.6522], ["O", 0.5142, 0.5982, 0.8381], ["Sr", 0.3459, 0.4651, 0.9256], ["Sr", 0.2124, 0.9588, 0.6505], ["N", 0.4173, 0.4194, 0.797], ["O", 0.8871, 0.9075, 0.6917], ["Sr", 0.033, 0.0439, 0.8604], ["O", 0.8145, 0.6604, 0.6098], ["O", 0.1931, 0.8112, 0.6104], ["O", 0.1709, 0.5225, 0.8011], ["O", 0.9729, 0.2102, 0.8326], ["O", 0.6332, 0.3081, 0.6089], ["O", 0.4871, 0.3703, 0.8995], ["Sr", 0.2739, 0.8436, 0.88], ["Si", 0.504, 0.2866, 0.629], ["O", 0.2779, 0.2256, 0.8611], ["Sr", 0.6743, 0.4889, 0.9348], ["Sr", 0.8519, 0.5257, 0.6408], ["Sr", 0.3886, 0.7177, 0.6951], ["O", 0.7984, 0.6005, 0.8915], ["O", 0.9958, 0.469, 0.607], ["Sr", 0.801, 0.0612, 0.796], ["Sr", 0.2331, 0.3932, 0.834], ["Si", 0.9568, 0.8009, 0.6952], ["N", 0.9236, 0.894, 0.8199], ["Si", 0.8641, 0.7804, 0.7938], ["N", 0.0588, 0.6313, 0.9015], ["O", 0.615, 0.2965, 0.7015], ["O", 0.6275, 0.4274, 0.8329], ["O", 0.4496, 0.464, 0.7433]]}, "structure_after_r2scan": {"lattice_angstrom": [[9.567, 5.524, 0.0], [-9.567, 5.524, 0.0], [0.0, 0.0, 49.071]], "sites_fractional": [["Ga", 0.0005, 0.4989, 0.5701], ["Ga", 0.1677, 0.8327, 0.5731], ["Ga", 0.0122, 0.0047, 0.5748], ["Ga", 0.1626, 0.3318, 0.5696], ["Ga", 0.3347, 0.6674, 0.5703], ["Ga", 0.3359, 0.1767, 0.5729], ["Ga", 0.5021, 0.4966, 0.5642], ["Ga", 0.6639, 0.8322, 0.574], ["Ga", 0.4961, 0.9947, 0.5705], ["Ga", 0.6667, 0.3295, 0.5713], ["Ga", 0.8308, 0.6632, 0.5733], ["Ga", 0.8336, 0.1616, 0.5707], ["N", 0.1669, 0.6661, 0.5581], ["N", 0.3318, 0.0054, 0.5597], ["N", 0.1699, 0.1711, 0.5577], ["N", 0.3327, 0.4979, 0.5589], ["N", 0.5003, 0.8312, 0.5573], ["N", 0.5039, 0.332, 0.5567], ["N", 0.6663, 0.6668, 0.5582], ["N", 0.8379, 0.9963, 0.5599], ["N", 0.6659, 0.1617, 0.5588], ["N", 0.8323, 0.497, 0.5587], ["N", 0.0011, 0.832, 0.5602], ["N", 0.9989, 0.3311, 0.5572], ["Ga", 0.1664, 0.6673, 0.5188], ["Ga", 0.3325, 0.0006, 0.5196], ["Ga", 0.1665, 0.166, 0.5187], ["Ga", 0.3318, 0.5, 0.518], ["Ga", 0.5012, 0.8335, 0.5185], ["Ga", 0.5002, 0.331, 0.5175], ["Ga", 0.6691, 0.6695, 0.5185], ["Ga", 0.8345, 0.9989, 0.52], ["Ga", 0.6666, 0.1657, 0.519], ["Ga", 0.833, 0.5001, 0.5191], ["Ga", 0.0005, 0.8337, 0.5201], ["Ga", 0.9993, 0.3328, 0.5181], ["N", 0.0, 0.5, 0.5058], ["N", 0.1667, 0.8333, 0.5058], ["N", 0.0, 0.0, 0.5058], ["N", 0.1667, 0.3333, 0.5058], ["N", 0.3333, 0.6667, 0.5058], ["N", 0.3333, 0.1667, 0.5058], ["N", 0.5, 0.5, 0.5058], ["N", 0.6667, 0.8333, 0.5058], ["N", 0.5, 0.0, 0.5058], ["N", 0.6667, 0.3333, 0.5058], ["N", 0.8333, 0.6667, 0.5058], ["N", 0.8333, 0.1667, 0.5058], ["Ga", 0.0, 0.5, 0.4659], ["Ga", 0.1667, 0.8333, 0.4659], ["Ga", 0.0, 0.0, 0.4659], ["Ga", 0.1667, 0.3333, 0.4659], ["Ga", 0.3333, 0.6667, 0.4659], ["Ga", 0.3333, 0.1667, 0.4659], ["Ga", 0.5, 0.5, 0.4659], ["Ga", 0.6667, 0.8333, 0.4659], ["Ga", 0.5, 0.0, 0.4659], ["Ga", 0.6667, 0.3333, 0.4659], ["Ga", 0.8333, 0.6667, 0.4659], ["Ga", 0.8333, 0.1667, 0.4659], ["N", 0.1667, 0.6667, 0.4529], ["N", 0.3333, 1.0, 0.4529], ["N", 0.1667, 0.1667, 0.4529], ["N", 0.3333, 0.5, 0.4529], ["N", 0.5, 0.8333, 0.4529], ["N", 0.5, 0.3333, 0.4529], ["N", 0.6667, 0.6667, 0.4529], ["N", 0.8333, 1.0, 0.4529], ["N", 0.6667, 0.1667, 0.4529], ["N", 0.8333, 0.5, 0.4529], ["N", 0.0, 0.8333, 0.4529], ["N", 1.0, 0.3333, 0.4529], ["Ga", 0.1667, 0.6667, 0.413], ["Ga", 0.3333, 1.0, 0.413], ["Ga", 0.1667, 0.1667, 0.413], ["Ga", 0.3333, 0.5, 0.413], ["Ga", 0.5, 0.8333, 0.413], ["Ga", 0.5, 0.3333, 0.413], ["Ga", 0.6667, 0.6667, 0.413], ["Ga", 0.8333, 1.0, 0.413], ["Ga", 0.6667, 0.1667, 0.413], ["Ga", 0.8333, 0.5, 0.413], ["Ga", 0.0, 0.8333, 0.413], ["Ga", 1.0, 0.3333, 0.413], ["N", 0.0, 0.5, 0.4], ["N", 0.1667, 0.8333, 0.4], ["N", 0.0, 0.0, 0.4], ["N", 0.1667, 0.3333, 0.4], ["N", 0.3333, 0.6667, 0.4], ["N", 0.3333, 0.1667, 0.4], ["N", 0.5, 0.5, 0.4], ["N", 0.6667, 0.8333, 0.4], ["N", 0.5, 0.0, 0.4], ["N", 0.6667, 0.3333, 0.4], ["N", 0.8333, 0.6667, 0.4], ["N", 0.8333, 0.1667, 0.4], ["Ga", 0.0, 0.5, 0.3601], ["Ga", 0.1667, 0.8333, 0.3601], ["Ga", 0.0, 0.0, 0.3601], ["Ga", 0.1667, 0.3333, 0.3601], ["Ga", 0.3333, 0.6667, 0.3601], ["Ga", 0.3333, 0.1667, 0.3601], ["Ga", 0.5, 0.5, 0.3601], ["Ga", 0.6667, 0.8333, 0.3601], ["Ga", 0.5, 0.0, 0.3601], ["Ga", 0.6667, 0.3333, 0.3601], ["Ga", 0.8333, 0.6667, 0.3601], ["Ga", 0.8333, 0.1667, 0.3601], ["N", 0.1667, 0.6667, 0.347], ["N", 0.3333, 1.0, 0.347], ["N", 0.1667, 0.1667, 0.347], ["N", 0.3333, 0.5, 0.347], ["N", 0.5, 0.8333, 0.347], ["N", 0.5, 0.3333, 0.347], ["N", 0.6667, 0.6667, 0.347], ["N", 0.8333, 1.0, 0.347], ["N", 0.6667, 0.1667, 0.347], ["N", 0.8333, 0.5, 0.347], ["N", 0.0, 0.8333, 0.347], ["N", 1.0, 0.3333, 0.347], ["H", 0.3333, 1.0, 0.3262], ["H", 0.1667, 0.1667, 0.3262], ["H", 0.3333, 0.5, 0.3262], ["H", 0.5, 0.8333, 0.3262], ["H", 0.6667, 0.6667, 0.3262], ["H", 0.6667, 0.1667, 0.3262], ["H", 0.8333, 0.5, 0.3262], ["H", 0.0, 0.8333, 0.3262], ["H", 1.0, 0.3333, 0.3262], ["Ga", 0.9987, 0.4982, 0.0078], ["Ga", 0.1631, 0.8341, 0.9978], ["Ga", 0.9978, 0.9975, 0.9993], ["Ga", 0.1682, 0.345, 0.9965], ["Ga", 0.3397, 0.6712, 0.0011], ["Ga", 0.3328, 0.1701, 0.0072], ["Ga", 0.499, 0.5018, 0.9982], ["Ga", 0.6651, 0.834, 0.9987], ["Ga", 0.5036, 0.0004, 0.9999], ["Ga", 0.662, 0.3271, 0.0017], ["Ga", 0.8341, 0.6713, 0.0007], ["Ga", 0.8311, 0.1673, 0.9995], ["N", 0.1673, 0.668, 0.0129], ["N", 0.3337, 0.0006, 0.0126], ["N", 0.1642, 0.1716, 0.0114], ["N", 0.3342, 0.5023, 0.0131], ["N", 0.5023, 0.8367, 0.0146], ["N", 0.5009, 0.3359, 0.0142], ["N", 0.6662, 0.6682, 0.0126], ["N", 0.8335, 0.0017, 0.012], ["N", 0.6669, 0.1656, 0.0147], ["N", 0.8298, 0.4993, 0.0129], ["N", 0.0004, 0.835, 0.0144], ["N", 0.9976, 0.3305, 0.0138], ["Ga", 0.1692, 0.6692, 0.0533], ["Ga", 0.3338, 0.9982, 0.053], ["Ga", 0.1638, 0.1673, 0.0527], ["Ga", 0.3336, 0.5, 0.0523], ["Ga", 0.5012, 0.8341, 0.0532], ["Ga", 0.5015, 0.3358, 0.0538], ["Ga", 0.666, 0.6673, 0.0522], ["Ga", 0.8325, 0.9994, 0.0521], ["Ga", 0.6668, 0.1656, 0.0534], ["Ga", 0.8312, 0.5004, 0.0536], ["Ga", 0.0003, 0.8338, 0.0531], ["Ga", 0.9996, 0.3304, 0.0535], ["N", 0.0, 0.5, 0.066], ["N", 0.1667, 0.8333, 0.066], ["N", 0.0, 0.0, 0.066], ["N", 0.1667, 0.3333, 0.066], ["N", 0.3333, 0.6667, 0.066], ["N", 0.3333, 0.1667, 0.066], ["N", 0.5, 0.5, 0.066], ["N", 0.6667, 0.8333, 0.066], ["N", 0.5, 0.0, 0.066], ["N", 0.6667, 0.3333, 0.066], ["N", 0.8333, 0.6667, 0.066], ["N", 0.8333, 0.1667, 0.066], ["Ga", 0.0, 0.5, 0.1059], ["Ga", 0.1667, 0.8333, 0.1059], ["Ga", 0.0, 0.0, 0.1059], ["Ga", 0.1667, 0.3333, 0.1059], ["Ga", 0.3333, 0.6667, 0.1059], ["Ga", 0.3333, 0.1667, 0.1059], ["Ga", 0.5, 0.5, 0.1059], ["Ga", 0.6667, 0.8333, 0.1059], ["Ga", 0.5, 0.0, 0.1059], ["Ga", 0.6667, 0.3333, 0.1059], ["Ga", 0.8333, 0.6667, 0.1059], ["Ga", 0.8333, 0.1667, 0.1059], ["N", 0.1667, 0.6667, 0.1189], ["N", 0.3333, 1.0, 0.1189], ["N", 0.1667, 0.1667, 0.1189], ["N", 0.3333, 0.5, 0.1189], ["N", 0.5, 0.8333, 0.1189], ["N", 0.5, 0.3333, 0.1189], ["N", 0.6667, 0.6667, 0.1189], ["N", 0.8333, 1.0, 0.1189], ["N", 0.6667, 0.1667, 0.1189], ["N", 0.8333, 0.5, 0.1189], ["N", 0.0, 0.8333, 0.1189], ["N", 1.0, 0.3333, 0.1189], ["Ga", 0.1667, 0.6667, 0.1588], ["Ga", 0.3333, 1.0, 0.1588], ["Ga", 0.1667, 0.1667, 0.1588], ["Ga", 0.3333, 0.5, 0.1588], ["Ga", 0.5, 0.8333, 0.1588], ["Ga", 0.5, 0.3333, 0.1588], ["Ga", 0.6667, 0.6667, 0.1588], ["Ga", 0.8333, 1.0, 0.1588], ["Ga", 0.6667, 0.1667, 0.1588], ["Ga", 0.8333, 0.5, 0.1588], ["Ga", 0.0, 0.8333, 0.1588], ["Ga", 1.0, 0.3333, 0.1588], ["N", 0.0, 0.5, 0.1718], ["N", 0.1667, 0.8333, 0.1718], ["N", 0.0, 0.0, 0.1718], ["N", 0.1667, 0.3333, 0.1718], ["N", 0.3333, 0.6667, 0.1718], ["N", 0.3333, 0.1667, 0.1718], ["N", 0.5, 0.5, 0.1718], ["N", 0.6667, 0.8333, 0.1718], ["N", 0.5, 0.0, 0.1718], ["N", 0.6667, 0.3333, 0.1718], ["N", 0.8333, 0.6667, 0.1718], ["N", 0.8333, 0.1667, 0.1718], ["Ga", 0.0, 0.5, 0.2117], ["Ga", 0.1667, 0.8333, 0.2117], ["Ga", 0.0, 0.0, 0.2117], ["Ga", 0.1667, 0.3333, 0.2117], ["Ga", 0.3333, 0.6667, 0.2117], ["Ga", 0.3333, 0.1667, 0.2117], ["Ga", 0.5, 0.5, 0.2117], ["Ga", 0.6667, 0.8333, 0.2117], ["Ga", 0.5, 0.0, 0.2117], ["Ga", 0.6667, 0.3333, 0.2117], ["Ga", 0.8333, 0.6667, 0.2117], ["Ga", 0.8333, 0.1667, 0.2117], ["N", 0.1667, 0.6667, 0.2248], ["N", 0.3333, 1.0, 0.2248], ["N", 0.1667, 0.1667, 0.2248], ["N", 0.3333, 0.5, 0.2248], ["N", 0.5, 0.8333, 0.2248], ["N", 0.5, 0.3333, 0.2248], ["N", 0.6667, 0.6667, 0.2248], ["N", 0.8333, 1.0, 0.2248], ["N", 0.6667, 0.1667, 0.2248], ["N", 0.8333, 0.5, 0.2248], ["N", 0.0, 0.8333, 0.2248], ["N", 1.0, 0.3333, 0.2248], ["H", 0.3333, 1.0, 0.2455], ["H", 0.1667, 0.1667, 0.2455], ["H", 0.3333, 0.5, 0.2455], ["H", 0.5, 0.8333, 0.2455], ["H", 0.6667, 0.6667, 0.2455], ["H", 0.6667, 0.1667, 0.2455], ["H", 0.8333, 0.5, 0.2455], ["H", 0.0, 0.8333, 0.2455], ["H", 1.0, 0.3333, 0.2455], ["Sr", 0.132, 0.5973, 0.9418], ["N", 0.7154, 0.0087, 0.6871], ["N", 0.5693, 0.4133, 0.6525], ["Sr", 0.5989, 0.5314, 0.7056], ["Sr", 0.347, 0.7244, 0.8155], ["Si", 0.9552, 0.7099, 0.894], ["Sr", 0.9489, 0.4585, 0.8122], ["O", 0.1066, 0.8863, 0.7071], ["O", 0.4981, 0.2404, 0.7609], ["N", 0.6347, 0.8022, 0.72], ["Sr", 0.5647, 0.6836, 0.7644], ["N", 0.9368, 0.3932, 0.8649], ["O", 0.3704, 0.0918, 0.8902], ["O", 0.5144, 0.969, 0.7293], ["Sr", 0.8512, 0.8507, 0.6339], ["O", 0.9993, 0.8106, 0.8672], ["O", 0.7593, 0.258, 0.7913], ["Sr", 0.6872, 0.3492, 0.8754], ["O", 0.8516, 0.1816, 0.6082], ["N", 0.525, 0.0054, 0.9612], ["Si", 0.5539, 0.4912, 0.8141], ["Sr", 0.063, 0.6707, 0.7425], ["O", 0.5164, 0.8709, 0.7787], ["Si", 0.4038, 0.8452, 0.7539], ["O", 0.6642, 0.1921, 0.9187], ["O", 0.7923, 0.0872, 0.7404], ["Si", 0.6661, 0.1665, 0.9506], ["Si", 0.9939, 0.8282, 0.9515], ["O", 0.4766, 0.819, 0.9182], ["N", 0.1441, 0.8321, 0.9605], ["Si", 0.3369, 0.2227, 0.8906], ["O", 0.8566, 0.6403, 0.7081], ["Sr", 0.7326, 0.2937, 0.7463], ["Si", 0.8768, 0.2191, 0.8577], ["O", 0.333, 0.6657, 0.608], ["Si", 0.3359, 0.8055, 0.6199], ["O", 0.9773, 0.8239, 0.9188], ["O", 0.2349, 0.1961, 0.9177], ["Sr", 0.6371, 0.0607, 0.6423], ["O", 0.4674, 0.9481, 0.6067], ["O", 0.2335, 0.1714, 0.76], ["Sr", 0.1903, 0.4359, 0.7524], ["Sr", 0.173, 0.949, 0.7967], ["O", 0.3493, 0.8172, 0.6524], ["O", 0.2941, 0.8999, 0.7612], ["O", 0.9524, 0.3344, 0.6519], ["Sr", 0.7473, 0.7001, 0.8506], ["Si", 0.1852, 0.2004, 0.6216], ["O", 0.8149, 0.1849, 0.9622], ["N", 0.3202, 0.6859, 0.7404], ["O", 0.3421, 0.4738, 0.6781], ["N", 0.0718, 0.0378, 0.6116], ["O", 0.492, 0.4747, 0.9626], ["Si", 0.5033, 0.842, 0.9501], ["Si", 0.2575, 0.3073, 0.6836], ["O", 0.372, 0.2574, 0.6924], ["Si", 0.5136, 0.2731, 0.675], ["O", 0.3601, 0.7122, 0.9645], ["O", 0.3342, 0.9372, 0.8258], ["O", 0.6418, 0.7318, 0.6675], ["Si", 0.6637, 0.9724, 0.7216], ["Sr", 0.4882, 0.5831, 0.634], ["Sr", 0.0027, 0.188, 0.9251], ["O", 0.6942, 0.6055, 0.7947], ["Sr", 0.9999, 0.0242, 0.7353], ["Si", 0.7195, 0.8551, 0.6897], ["O", 0.636, 0.8313, 0.9621], ["Sr", 0.6249, 0.0039, 0.8871], ["N", 0.3561, 0.2628, 0.6088], ["Si", 0.3954, 0.3059, 0.7666], ["Si", 0.0837, 0.519, 0.8805], ["O", 0.9715, 0.6989, 0.7881], ["Si", 0.9821, 0.3251, 0.6207], ["Sr", 0.3563, 0.0774, 0.7266], ["O", 0.9796, 0.429, 0.7337], ["O", 0.1316, 0.3182, 0.6105], ["Sr", 0.5393, 0.1848, 0.8118], ["O", 0.8427, 0.8141, 0.7606], ["O", 0.9894, 0.9688, 0.9623], ["O", 0.1501, 0.3808, 0.9617], ["O", 0.6436, 0.2913, 0.9649], ["N", 0.8729, 0.1048, 0.882], ["O", 0.6499, 0.8183, 0.6102], ["O", 0.7065, 0.1607, 0.8486], ["Sr", 0.9262, 0.2661, 0.6981], ["O", 0.1918, 0.2163, 0.6546], ["O", 0.1412, 0.4531, 0.9045], ["Sr", 0.3314, 0.0528, 0.9375], ["O", 0.1334, 0.2507, 0.7055], ["O", 0.9784, 0.7543, 0.6608], ["O", 0.2107, 0.611, 0.8581], ["O", 0.8548, 0.6827, 0.9634], ["N", 0.4615, 0.1454, 0.6509], ["O", 0.5062, 0.5984, 0.828], ["Sr", 0.3429, 0.4601, 0.9259], ["Sr", 0.2105, 0.9518, 0.6517], ["N", 0.4136, 0.3572, 0.7995], ["O", 0.8859, 0.889, 0.6899], ["Sr", 0.0187, 0.0393, 0.8548], ["O", 0.8063, 0.6465, 0.6092], ["O", 0.1966, 0.8127, 0.6098], ["O", 0.175, 0.5071, 0.7973], ["O", 0.9653, 0.2123, 0.8306], ["O", 0.6287, 0.3002, 0.6078], ["O", 0.482, 0.3673, 0.8993], ["Sr", 0.243, 0.8565, 0.8689], ["Si", 0.501, 0.2805, 0.6282], ["O", 0.2598, 0.2282, 0.8632], ["Sr", 0.6685, 0.4866, 0.9346], ["Sr", 0.8445, 0.5152, 0.6422], ["Sr", 0.3893, 0.7075, 0.6935], ["O", 0.7883, 0.5976, 0.8926], ["O", 0.9942, 0.4646, 0.6069], ["Sr", 0.7843, 0.0593, 0.7964], ["Sr", 0.2377, 0.3956, 0.8329], ["Si", 0.956, 0.7826, 0.6924], ["N", 0.8946, 0.8772, 0.8144], ["Si", 0.8566, 0.7541, 0.79], ["N", 0.0584, 0.6411, 0.8986], ["O", 0.6168, 0.2882, 0.6994], ["O", 0.6332, 0.441, 0.8358], ["O", 0.4346, 0.4385, 0.7457]]}, "definitions": "The barrier for holes is the channel's valence edge less the insulator's, and that for electrons is the insulator's conduction edge less the channel's. By our own rule, the glass's valence edge passes over one filled level for every 20 anions, which in oxides usually puts it 0.2 to 0.7 eV under the highest, and with nitrogen can put it further. Its conduction edge passes over up to as many empty levels that are spread over fewer than ten atoms.", "run_times": ["r²SCAN and HSE06 on the channel's crystal (4 atoms): 11 s on 16 vCPUs (Intel Xeon).", "melt, quench and vibrations of the glass with PET-MAD, 6 runs (109 atoms): 2,587 to 2,991 s each on 4 vCPUs (AMD EPYC).", "r²SCAN relaxation of the glass in the DFT code, 6 runs (109 atoms): 108 to 742 s each on 16 vCPUs (AMD EPYC, Intel Xeon).", "levels of the glass in the DFT code, once with HSE06 and twice with dielectric-dependent PBE0, 6 runs (109 atoms): 178 to 311 s each on 16 vCPUs (AMD EPYC).", "melt and quench of the insulator on the channel with PET-MAD, 10 runs (290 atoms): 871 to 2,170 s each on 16 vCPUs (AMD EPYC, Intel Xeon).", "r²SCAN relaxation of the stack in the DFT code, 10 runs (380 atoms): 400 to 1,351 s each on 16 vCPUs (AMD EPYC, Intel Xeon)."]}